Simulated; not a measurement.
{"formula": "Li6H5F", "space_group": "C2/m", "property": "relaxed structure and formation energy", "method": {"name": "r²SCAN", "program": "dft", "known_error": "On compounds other than oxides and halides in our tests, it missed measured formation enthalpies by 0.06 eV per atom and volumes by 1.6% on average. Its competing phases and elements may have used any of our builds. Put on one zero, their energies agreed within 0.13 meV per atom in nine of ten, but about one magnetic run in fifty ended in another state."}, "notes": ["A learned potential took the relaxation's first steps, and DFT finished it. No distortion of lower symmetry was looked for, except any that an order of spins or orbitals brings, so the crystal may be unstable against one.", "The hull is built from a list of measured and predicted phases of these elements, in the same method. Most of those were relaxed by a learned potential and then loosely by DFT, which in a few left the potential's cell as it was.", "The formation energy leaves out zero-point energy, which matters with so much hydrogen.", "A label such as Li1 counts that element's sites, in the structure's order.", "The formation energy is relative to bcc Li, H₂ molecules and F₂ molecules.", "Our list of phases has no other structure of this formula, so none was compared.", "The gap in r²SCAN is typically 20 to 30% too narrow, by our tests."], "structure": {"cell": {"a": 4.913, "b": 8.507, "c": 4.913, "beta": 109.49}, "sites": [["Li", "4i", 0.2521, 0, 0.7471], ["Li", "8j", 0.2483, 0.3348, 0.7496], ["H", "2a", 0, 0, 0], ["H", "4g", 0, 0.3327, 0], ["H", "4h", 0, 0.1666, 0.5], ["F", "2d", 0, 0.5, 0.5]], "relaxed_in": "r²SCAN", "before_relaxation": {"source": "a calculated one from the Alexandria database", "space_group": "C2/m", "cell": {"a": 4.942, "b": 8.556, "c": 4.943, "beta": 109.51}, "sites": [["Li", "4i", 0.2505, 0, 0.7486], ["Li", "8j", 0.2499, 0.3336, 0.7506], ["H", "2a", 0, 0, 0], ["H", "4g", 0, 0.3321, 0], ["H", "4h", 0, 0.1666, 0.5], ["F", "2d", 0, 0.5, 0.5]]}}, "values": {"formation_energy_eV_per_atom": -0.908, "energy_above_hull_meV_per_atom": 11, "cohesive_energy_eV_per_atom": 2.74, "band_gap_eV": 4.55, "gap_is_direct": false, "least_direct_gap_eV": 4.69, "density_g_per_cm3": 1.13, "volume_Å3_per_atom": 8.06, "magnetic_order": "none", "dimensions_of_bonding": 3, "is_polar": false, "nearest_neighbours_Å": {"Li–F": 1.99, "Li–H": 2.0}, "neighbours": {"Li1": "1 F at 1.99 Å and 5 H (2 at 2.00, 2 at 2.01 and 1 at 2.03 Å) [LiFH₅ octahedron]", "Li2": "1 F at 1.99 Å and 5 H (2 at 2.00 and 3 at 2.01 Å) [LiFH₅ octahedron]", "H1": "6 Li (4 at 2.00 and 2 at 2.03 Å)", "H2": "6 Li (2 at 2.00 and 4 at 2.01 Å)", "H3": "6 Li (2 at 2.00 and 4 at 2.01 Å)", "F": "6 Li at 1.99 Å"}, "shortest_distances_of_other_pairs_Å": {"Li–Li": 2.81}, "lowest_mixture_of_other_formulas": [{"formula": "LiH", "space_group": "Fm-3m", "share_of_atoms": 0.833, "formation_energy_eV_per_atom": -0.468, "structure_is_from": "the Materials Project"}, {"formula": "LiF", "space_group": "Fm-3m", "share_of_atoms": 0.167, "formation_energy_eV_per_atom": -3.171, "structure_is_from": "the Materials Project"}], "energy_above_that_mixture_meV_per_atom": 11}, "notes_on_the_results": {"notes": ["Through its 5 H and 1 F, each Li shares edges with 12 Li, and corners with 6 Li (Li–F/H–Li 179 to 180°).", "The relaxed crystal is itself among the listed phases, one from Alexandria.", "No moments survive from a start with parallel spins.", "The band gap is indirect, from a point near k = (0.35, 0, 0.35) to the zone-boundary point k = (0, 1, 0). The least direct gap lies at a point near k = (0, 0.75, 0). Here k is in the reciprocal axes of the conventional cell."]}, "run_times": {"relaxation_and_ground_state": ["The learned potential PET-MAD, first guess at the structure, which DFT may not use (12 atoms): 12 s on 4 vCPUs (Intel Xeon).", "r²SCAN single point, 2 runs (12 atoms): 14 s (448 k-points) and 17 s (96 k-points, spin-polarised) on 4 vCPUs.", "r²SCAN relaxation (12 atoms, 96 k-points, 5 steps): 8 s on 4 vCPUs (Intel Xeon).", "r²SCAN single point with band energies (12 atoms, 96 k-points, bands at 189 k-points): 4 s on 16 vCPUs (Intel Xeon).", "r²SCAN single point with band energies (12 atoms, 96 k-points, bands at 40 k-points): 13 s on 4 vCPUs (Intel Xeon).", "Together these used 5.3 vCPU-minutes."]}}